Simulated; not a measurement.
{"formula": "Mg2SnGeP4", "space_group": "I-4", "property": "phonon spectrum", "method": {"name": "harmonic phonons by finite displacements in r²SCAN", "program": "The DFT code for the forces and phonopy 4.13 for the interpolation, with our own scripts for the force constants and sums", "known_error": "In our tests of r²SCAN on insulators without moments, the highest optical frequency at Γ, without any longitudinal shift, was typically 1.3% from the measured one (91 crystals) and the entropy at 298 K 1.2% (62), with nine in ten within about 6 and 4%, but one soft polar mode was 30% too low."}, "notes": ["The force constants are from frozen waves at 4 distinct wavevectors, on a superlattice that is at least 11 Å across.", "The LO–TO splitting is from Born charges and ε∞ found by perturbation theory with r²SCAN.", "The optical frequencies at Γ are without the shift of the longitudinal modes.", "The sums over the modes are given whether or not the crystal survives to each temperature, and leave out anharmonicity and thermal expansion.", "An instability between the calculated wavevectors could be missed, as could a weak one to a uniform strain.", "The Debye temperature is that of a Debye spectrum with the same mean frequency, and can lie far from the usual one, which rests on the sound waves.", "The dispersion's lines are in the reciprocal axes of the conventional cell, and run from Γ up to the wave that doubles the primitive cell. A point with * is interpolated, which is least sure for the lowest branches, and can make a real mode imaginary. At ζ = 0 the longitudinal modes have their shift for that direction.", "Wavevectors q are in the reciprocal axes of the conventional cell.", "The values leave out spin–orbit coupling.", "The remaining notes are on the crystal's structure and ground state.", "The gap in r²SCAN is typically 20 to 30% too narrow, by our tests."], "values": {"has_imaginary_modes": false, "highest_frequency_cm-1": 404, "optical_frequencies_at_gamma_cm-1": [102, 102, 123, 144, 144, 144, 251, 251, 266, 275, 303, 329, 329, 336, 337, 349, 349, 363, 365, 365, 381], "highest_longitudinal_frequency_at_gamma_cm-1": 404, "frequencies_at_zone_boundary_cm-1": {"q = (1/2, 0, 1/2)": [66, 81, 92, 105, 117, 124, 144, 155, 157, 200, 229, 241, 283, 312, 327, 333, 336, 346, 351, 361, 366, 372, 378, 384], "q = (1/2, 1/2, 0)": [68, 70, 70, 82, 100, 100, 131, 135, 204, 205, 250, 264, 306, 314, 328, 334, 340, 343, 348, 357, 358, 364, 371, 372], "q = (0, 0, 1)": [75, 75, 92, 92, 93, 109, 109, 121, 160, 162, 280, 280, 321, 326, 328, 328, 342, 343, 349, 349, 367, 367, 370, 376]}, "dispersion_cm-1": {"(ζ, 0, 0)": {"ζ = 0": [0, 0, 0, 102, 102, 123, 144, 144, 145, 251, 252, 266, 275, 303, 329, 330, 336, 337, 349, 356, 363, 365, 381, 404], "ζ = 1/4*": [45, 49, 70, 107, 112, 115, 130, 146, 157, 235, 242, 257, 274, 307, 326, 331, 336, 339, 349, 360, 364, 369, 380, 399], "ζ = 1/2*": [76, 78, 83, 99, 120, 126, 141, 153, 161, 201, 223, 250, 278, 315, 329, 331, 337, 346, 350, 361, 365, 371, 378, 385], "ζ = 3/4*": [78, 81, 87, 101, 108, 116, 122, 132, 168, 171, 248, 269, 298, 323, 334, 337, 339, 347, 350, 358, 363, 367, 374, 374], "ζ = 1": [75, 75, 92, 92, 93, 109, 109, 121, 160, 162, 280, 280, 321, 326, 328, 328, 342, 343, 349, 349, 367, 367, 370, 376]}, "(ζ, ζ, 0)": {"ζ = 0": [0, 0, 0, 102, 102, 123, 144, 144, 145, 251, 252, 266, 275, 303, 329, 330, 336, 337, 349, 356, 363, 365, 381, 404], "ζ = 1/8*": [30, 36, 54, 102, 110, 118, 131, 146, 154, 243, 248, 262, 274, 305, 330, 330, 334, 338, 350, 358, 363, 367, 380, 401], "ζ = 1/4*": [54, 67, 88, 101, 108, 113, 123, 148, 157, 234, 242, 257, 275, 311, 330, 331, 333, 342, 350, 360, 362, 370, 378, 390], "ζ = 3/8*": [66, 75, 82, 97, 101, 104, 118, 144, 176, 225, 246, 261, 288, 317, 331, 333, 334, 346, 348, 357, 362, 370, 372, 376], "ζ = 1/2": [68, 70, 70, 82, 100, 100, 131, 135, 204, 205, 250, 264, 306, 314, 328, 334, 340, 343, 348, 357, 358, 364, 371, 372]}, "(0, 0, ζ)": {"ζ = 0": [0, 0, 0, 102, 102, 125, 144, 144, 144, 251, 251, 266, 275, 303, 329, 329, 337, 349, 349, 358, 365, 365, 368, 393], "ζ = 1/4*": [22, 22, 40, 101, 101, 122, 139, 139, 141, 248, 256, 256, 288, 305, 329, 329, 340, 349, 349, 357, 365, 365, 367, 392], "ζ = 1/2*": [45, 45, 76, 98, 98, 118, 128, 128, 134, 222, 267, 267, 302, 311, 330, 330, 345, 349, 349, 352, 365, 366, 366, 387], "ζ = 3/4*": [65, 65, 93, 94, 94, 116, 116, 123, 133, 192, 276, 276, 314, 320, 329, 329, 346, 347, 349, 349, 366, 366, 366, 381], "ζ = 1": [75, 75, 92, 92, 93, 109, 109, 121, 160, 162, 280, 280, 321, 326, 328, 328, 342, 343, 349, 349, 367, 367, 370, 376]}}, "density_of_states": {"bin_width_cm-1": 25, "percent_of_modes": [0, 1, 6, 8, 11, 7, 3, 2, 3, 6, 3, 3, 5, 18, 18, 5, 0]}, "mean_frequency_cm-1": 243, "mean_frequency_by_element_cm-1": {"Mg": 247, "Sn": 136, "Ge": 191, "P": 281}, "debye_temperature_of_the_mean_frequency_K": 466, "widest_gap_cm-1": 0, "zero_point_energy_meV_per_atom": 45.2, "vibrational_free_energy_meV_per_atom": {"50 K": 45, "100 K": 42, "200 K": 29, "298 K": 6, "600 K": -105, "1000 K": -310}, "vibrational_entropy_J_per_K_mol_atoms": {"50 K": 2.4, "100 K": 7.7, "200 K": 18.2, "298 K": 26.4, "600 K": 42.7, "1000 K": 55.1}, "isochoric_heat_capacity_J_per_K_mol_atoms": {"50 K": 4.8, "100 K": 11.1, "200 K": 19.0, "298 K": 21.9, "600 K": 24.1, "1000 K": 24.6}, "isochoric_specific_heat_at_298_K_J_per_g_K": 0.481, "mean_on_site_force_constant_N_per_m": {"Mg": 102, "Sn": 188, "Ge": 205, "P": 163}, "rms_displacement_along_one_axis_at_298_K_Å": {"Mg": 0.109, "Sn": 0.092, "Ge": 0.088, "P": 0.095}, "rms_displacement_along_one_axis_at_0_K_Å": {"Mg": 0.06, "Sn": 0.038, "Ge": 0.041, "P": 0.051}, "rms_displacement_by_axis_at_298_K_Å": {"Mg": {"c": 0.114, "perpendicular to c": 0.106}, "Sn": {"c": 0.09, "perpendicular to c": 0.093}, "Ge": {"c": 0.086, "perpendicular to c": 0.089}, "P": {"c": 0.097, "perpendicular to c": 0.093}}}, "structure": {"cell": {"a": 5.827, "c": 11.085}, "sites": [["Mg", "2a", 0, 0, 0], ["Mg", "2c", 0, 0.5, 0.25], ["Sn", "2b", 0, 0, 0.5], ["Ge", "2d", 0, 0.5, 0.75], ["P", "8g", 0.2329, 0.2652, 0.6309]], "relaxed_in": "r²SCAN", "starting_structure": "a calculated one from the Open Quantum Materials Database"}, "ground_state": {"method": "r²SCAN", "program": "dft", "energy_above_hull_meV_per_atom": 7, "magnetic_order": "none"}, "notes_on_the_results": {"notes": ["The zone's boundary is listed only where a wave doubles the cell. The softest mode there has 49% of its kinetic energy on Sn, 26% on P and 19% on Ge.", "The spectrum has no gap wider than 6 cm⁻¹."]}, "run_times": {"this_property": ["r²SCAN single point, 15 runs (8 atoms, 128 k-points): 10 to 18 s each on 4 vCPUs (AMD EPYC), summing to 4.0 min.", "r²SCAN single point, 44 runs (16 atoms, 64 k-points): 9 to 18 s each on 16 vCPUs (AMD EPYC), summing to 9.0 min.", "r²SCAN DFPT permittivity and Born charges with their ground state (8 atoms, 75 k-points, 7×7×7 k-mesh for the density and further k-points of its own for the field's response): 30 s on 16 vCPUs (AMD EPYC).", "phonopy, phonon spectrum and thermal properties from given force constants (8 atoms): 2 s on 4 vCPUs (AMD EPYC).", "phonopy, phonon density of states from given force constants (8 atoms): 2 s on 4 vCPUs (AMD EPYC).", "phonopy, phonon dispersion from given force constants (8 atoms): 2 s on 4 vCPUs (AMD EPYC).", "Together these used 2.8 vCPU-hours."]}}